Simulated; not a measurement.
{"film": "amorphous InGaZnO₄ (cooled at 3 K/ps)", "defect": "a doubly ionised oxygen vacancy", "series": "Oxygen vacancies in whole cells of amorphous In–Ga–Zn oxides, from film to film", "method": "Plane-wave PAW DFT in our DFT code, at the one k-point (¼, ¼, ¼) and at the film's own fixed lattice. r²SCAN found the structures, with the middle of a smooth cutoff at 330 eV in the searches and then at 540 eV. HSE06, DD-PBE0 and HISS are single points at those structures, at 510 eV. DD-PBE0 has 1/ε∞ = 0.275 of exact exchange, by the film's calculated ε∞, and HISS is a double range-separated hybrid. An even number of electrons was relaxed without spin, and then tested for a lower magnetic state in r²SCAN, but not in the hybrids. \"HSE06, relaxed\" has each structure converged again in HSE06. The search alone was at the k-point (½, ½, ½). A site is named by the metals about its O in the perfect film. A vacancy's site is the O's place that is left over when all O are matched to those by the least movement. The vacancy was relaxed at every O, and again with each near O halfway into it. Further starts came from a learned potential, which relaxed nine hard shakes at every O, and annealed the 16 lowest sites for 16 ps at up to 900 K. The neutral vacancy was relaxed at every O and about the lowest ionised forms, with metals drawn together, but had no anneal of its own, which may raise the level. A neutral form counts only if it keeps its electrons, though one that gives them to the conduction band may lie lower. A minimum or a hop wasn't kept if its atoms that move over 0.5 Å (16 or more, for a neutral form) form a chain across the cell, and so join their own images. A glass can relax for good when it's disturbed. So at low or limiting minima the defect was undone and the film relaxed, and any gain of over 0.05 eV was added back there, and at each minimum that is nearer to that film than to the first. That test can miss a gain, so a low site may still owe some of its depth to one. It can also find a gain that a form hadn't taken, which puts that form too high. A vacancy's O was put back in its own place and in other holes, 24 of them for the lowest sites. A minimum's chain across the cell was counted from the first film. But once the search had ended, up to two refused minima of charge +2 were tested further, if they lay over 0.05 eV under the lowest and had no chain as counted from a film that had relaxed for good. Each was kept if it stayed that low after more tests for a gain, and also after allowing for its change against plain vacancies in a cell four times as large. A gain that those tests found was also added back at any kept minimum that is nearer to its film than to every earlier one. The table's energies are r²SCAN single points at 540 eV on the search's structures. An O's lowest minimum may also be one that the search for hops came upon, and the low sites were searched hardest. The cell's lowest were relaxed again at 540 eV. A linear fit of ours, of the hybrids' energies to interatomic distances, then picked any further minima of charge +2 that a hybrid might put under the lowest, and up to three of those were converged too. One was passed over if it lay in another relaxed film, or if its own or a neighbour's undoing showed a gain in r²SCAN, or by that fit one of over half its depth in a hybrid. No value is the fit's. A formation energy has the Fermi level at the same method's conduction edge, with the atoms at rest, counts O from ½O₂ and H from ½H₂, and has Kumagai and Oba's correction for a charge's images, as the mean over the cell's converged structures at that charge. The level is the Fermi level at which the lowest forms that were found at the two charges tie, wherever they lie in the cell. It's counted from that edge, so one in the gap is negative. Lengths, charges and harmonic wavenumbers are r²SCAN's. In, Ga and Zn count as bonded to O within 2.65, 2.35 and 2.5 Å, and to H within 2.45, 2.2 and 2.25. A bond to O is broken or made if it passes that by 0.15 Å on both sides.", "film's_making": "The film is modelled by 8 cubic, periodic and stoichiometric cells of 168 atoms, with no surface and no hydrogen of their own. A learned potential cooled each from a melt, at 3 K/ps from 1,900 to 700 K, at no pressure. r²SCAN relaxed the cells to zero pressure, though a cube keeps a shear stress of about 1 GPa, and aged them: it put a vacancy (neutral, and +2) or a proton at each O, or a hydride beside each metal atom, relaxed, undid that and relaxed again, and kept any form that was over 0.04 eV lower with no O–O or metal–metal bond. A wider search can still find lower ones. A sputtered or ALD film isn't made so, and its structure may differ.", "known_errors": "In six cells of different compositions, r²SCAN's search for the ionised vacancy went on with more starts at every O, about 65% more hops and a longer anneal at 1,000 K, which lowered the lowest site in two, by 0.05 and 0.15 eV (2 and 10% of the long-range barrier). None of those cells was of lowered density. A minimum that is nearer to several relaxed films than to the first takes the greatest of their gains, which may be too much. At the search's own sites every method takes r²SCAN's gain, which the lowest has in about a third of the cells. Some of a site's depth in a hybrid may be a gain of the film's that r²SCAN lacks. The remaining tests were of defects at single sites in such films. Forms in five compositions were relaxed again in cells eight times as large, in r²SCAN at the lower cutoff and with no new search. Some bare vacancies then gave their electrons to the band, and fell by 0.4 to 1.5 eV (30% of r²SCAN's gap or more), so the small cell can hold forms that a film wouldn't. They were all three neutral ones whose filled level lay within 0.3 eV of the conduction edge, three of 13 from there to 0.7, and seven of nine at +1 within 0.6, but none of 13 deeper forms. With electrons kept at the defect, 39 levels moved by 0.05 eV (root mean square; 4% of that gap), and 81 formation energies by 0.06, but 20 others, in which more than five atoms move over 0.5 Å, by 0.18 (15%). At the same structures, 16 r²SCAN levels differed in VASP by 0.04 eV, and 40 formation energies by 0.07 (root mean squares; 3 and 5% of the gap). From each method's conduction edge, 29 levels lay on average 0.57 eV higher in r²SCAN than in the RPA with G₀W₀'s edge, and 0.40 higher in HSE06 (19 and 14% of G₀W₀'s gap). DD-PBE0's and HISS's differed from the RPA's by 2 and 5% of it (root mean squares), though their gaps are 17% wider.", "lab_check": "We found no measured thermodynamic level or formation energy of this defect in an amorphous film, so those and their trends with composition are unchecked. In crystalline ZnO, each method makes the vacancy deep, with no stable +1 charge, as is observed. Its filled level's depth there was 32% (1.0 eV) less than its absorption peak's energy in HSE06, which misses our bar of 0.8 eV, and 9 to 11% less in DD-PBE0 and HISS. With no bar set, 53 neutral vacancies' filled levels in amorphous InGaZnO₄ were compared with the mean optical depths of states in two sorts of transistor, which were put down to vacancies only by comparison with DFT. On average HSE06's were 17 and 31% too shallow, DD-PBE0's 36 and 13% too deep, and HISS's within 15%. HSE06's gap of amorphous InGaZnO₄ is 21% under measured ones, and DD-PBE0's and HISS's are 8 to 9% over.", "cell": {"name": "cell 3", "atoms": "In24 Ga24 Zn24 O96", "side_Å": 12.85, "film's_density_g/cm³": 5.88, "defects_per_cm³": "5e+20"}, "table_in_r²SCAN": {"columns": "the O that was taken out and its metals; after a plain relaxation, the O whose place is vacant, the furthest move of an atom in Å and the energy; and the energy of the lowest minimum that was found with the first O's place vacant. Energies are in eV, over the table's lowest.", "rows": ["72 InGaZn2 72 0.9 1.40 1.29", "73 In3Zn 73 0.8 1.30 1.30", "74 In3Ga 74 0.8 0.74 0.63", "75 InGa2Zn 75 1.2 1.38 1.38", "76 InGaZn 76 1.5 1.20 1.08", "77 In3Zn 77 1.4 1.68 1.68", "78 In3Zn 78 0.5 1.57 1.57", "79 In2GaZn 79 0.9 1.06 0.69", "80 InGa2 80 1.0 2.41 2.41", "81 Ga2Zn 81 0.9 1.88 1.31", "82 InGa2 82 1.3 0.56 0.30", "83 InGaZn 83 1.1 0.30 0.27", "84 Ga2Zn2 84 1.0 1.49 1.49", "85 Ga2Zn2 85 0.7 1.25 0.68", "86 Ga2Zn 129 1.5 1.46 0.92", "87 InGa2 159 1.4 1.43 1.21", "88 InGaZn2 88 0.8 1.80 1.80", "89 In2GaZn 119 1.8 0.54 none", "90 InZn3 90 0.9 1.18 0.89", "91 Ga3 91 1.4 2.71 2.71", "92 In4 92 1.0 1.38 1.38", "93 In2Zn2 93 0.9 0.57 0.57", "94 In2Zn2 94 1.1 0.27 0.27", "95 InGaZn 95 1.0 1.20 1.20", "96 Ga2Zn 96 0.8 3.24 3.09", "97 In2GaZn 97 0.9 2.15 1.77", "98 InGaZn 98 1.0 1.64 1.64", "99 Ga2Zn 99 0.8 0.37 0.37", "100 InGaZn 100 0.7 2.11 2.11", "101 In2Ga 94 1.6 0.90 none", "102 Ga2Zn2 102 0.5 0.29 0.02", "103 GaZn3 103 1.5 1.64 1.60", "104 In2Zn2 104 0.5 1.79 1.40", "105 InZn3 105 1.1 0.86 0.86", "106 InGaZn 106 1.1 1.22 1.22", "107 In2GaZn 107 1.1 1.12 0.71", "108 InGa2Zn 108 1.2 2.02 2.01", "109 In2Ga2 109 1.0 2.42 2.42", "110 InGaZn2 164 1.9 1.16 1.98", "111 InGaZn2 111 0.8 1.63 1.56", "112 In2Zn2 112 1.1 1.07 1.07", "113 In2Zn2 113 1.0 2.22 1.62", "114 InZn3 114 0.7 2.03 1.75", "115 InGa2 115 1.0 1.43 1.43", "116 InGa2 116 0.8 2.79 2.79", "117 In3 117 0.4 1.48 1.48", "118 InGaZn2 118 1.2 2.38 2.37", "119 InGaZn2 119 0.5 0.39 0.26", "120 In2Zn 120 1.0 2.53 2.53", "121 In2Ga2 75 1.6 1.38 none", "122 In2GaZn 122 1.6 1.94 1.94", "123 In2GaZn 123 0.9 2.00 2.00", "124 InGaZn2 83 1.9 0.30 1.25", "125 In2Ga 125 0.7 2.25 1.45", "126 In4 126 1.6 2.45 2.45", "127 InGaZn 99 1.7 0.41 0.95", "128 In2GaZn 74 2.4 0.75 0.46", "129 In2Ga 129 0.8 0.88 0.50", "130 In2Zn 130 1.2 1.21 0.00", "131 Ga3 131 1.3 2.23 1.88", "132 In2GaZn 132 0.9 1.97 1.97", "133 In3Ga 133 1.0 1.80 1.80", "134 InGa2Zn 158 2.5 0.32 none", "135 InGaZn2 135 1.2 2.22 1.93", "136 InGa2Zn 136 1.0 0.74 0.69", "137 Ga2Zn 137 0.9 1.57 1.57", "138 InGaZn 138 1.1 2.30 2.04", "139 InGa2Zn 139 1.0 1.22 0.81", "140 In2Ga 110 1.9 1.98 2.12", "141 InGaZn 141 1.1 0.79 0.79", "142 InGaZn 142 1.1 1.21 1.21", "143 Ga2Zn 143 0.6 2.58 2.11", "144 In2Zn 144 0.8 1.58 1.54", "145 InGa2 145 0.7 1.54 1.51", "146 In2Zn 146 1.8 1.41 1.41", "147 In3Ga 147 1.3 2.54 2.37", "148 In2GaZn 148 0.6 0.66 0.52", "149 InGaZn 149 1.0 1.65 1.42", "150 InGaZn 150 0.9 3.17 3.17", "151 In2Zn2 151 0.9 0.80 0.65", "152 InGa2 152 0.8 1.13 1.13", "153 InGaZn 153 0.9 2.18 2.18", "154 InGaZn2 154 1.6 2.10 1.15", "155 InGa2 155 1.4 0.85 0.85", "156 In2Ga 156 0.8 0.90 0.90", "157 InGaZn 157 1.4 1.14 1.14", "158 GaZn2 158 1.2 0.32 0.18", "159 InGaZn2 159 0.8 1.20 1.20", "160 InGaZn2 102 2.5 0.29 1.33", "161 InGaZn 161 1.2 0.81 0.76", "162 In2Zn 162 0.7 1.12 1.11", "163 In2Ga2 136 1.7 0.74 1.94", "164 InGaZn 164 1.1 1.16 1.15", "165 InGaZn2 165 0.9 2.54 1.98", "166 In3Ga 166 1.1 1.72 1.51", "167 InGaZn2 159 2.6 1.24 3.77"], "after_a_plain_relaxation": {"mean_eV": 1.45, "standard_deviation_eV": 0.71, "mean_by_metals_eV": {"Ga2Zn2": "1.01 at 3 sites", "In2Zn2": "1.12 at 6 sites", "InGa2Zn": "1.14 at 5 sites", "In2GaZn": "1.36 at 9 sites", "InZn3": "1.36 at 3 sites", "In2Ga": "1.38 at 5 sites", "InGaZn": "1.41 at 16 sites", "InGaZn2": "1.44 at 13 sites", "In2Ga2": "1.52 at 3 sites", "In3Zn": "1.52 at 3 sites", "InGa2": "1.52 at 8 sites", "In2Zn": "1.57 at 5 sites", "In3Ga": "1.70 at 4 sites", "Ga2Zn": "1.85 at 6 sites"}}}, "cell's_gap_eV": {"r²SCAN": 1.47, "HSE06": 2.58, "DD-PBE0": 3.52, "HISS": 3.5, "HSE06, relaxed": 2.67}, "lowest_at_charge_+2": [{"site": "O 130 (In2Zn)", "its_metals_in_the_perfect_film_(and_how_many_O_each_has)": "Zn at 1.94 Å (4 O), In at 2.07 Å (6 O), In at 2.10 Å (6 O)", "film's_change": {"furthest_move": "O by 1.68 Å", "move_over_0.5_Å": "12 O, 2 In and 4 Zn", "bonds_broken": "5 In–O, 3 Ga–O and 4 Zn–O", "bonds_made": "3 In–O, 1 Ga–O and 5 Zn–O"}, "atoms_within_3.5_Å_xyz": "O -0.07 -1.09 1.50; In 1.73 -0.36 0.81; O 0.88 1.70 0.83; Zn -0.67 -2.10 -0.09; In -0.44 2.37 -0.62; O 2.34 -0.68 -1.15; O -1.80 1.47 -1.86; O -1.61 -1.60 -1.96; O -2.16 1.96 0.82; O 0.95 -3.05 -0.54; Ga -1.62 -0.01 -2.89; Zn -2.71 0.60 2.08", "formation_energy_eV": {"r²SCAN": 2.05, "HSE06": 2.12, "DD-PBE0": 2.92, "HISS": 2.96, "HSE06, relaxed": 2.18}}, {"site": "O 102 (Ga2Zn2)", "its_metals_in_the_perfect_film_(and_how_many_O_each_has)": "Ga at 1.90 Å (5 O), Zn at 1.98 Å (5 O), Zn at 2.07 Å (5 O), Ga at 2.18 Å (5 O)", "film's_change": {"furthest_move": "Zn by 1.00 Å", "move_over_0.5_Å": "1 Zn, 4 O and 1 In", "bonds_broken": "2 In–O and 2 Zn–O", "bonds_made": "2 In–O, 2 Ga–O and 2 Zn–O"}, "atoms_within_3.5_Å_xyz": "Ga 1.39 1.46 0.25; O 0.41 1.09 1.73; O 1.11 1.03 -1.50; Zn -0.58 0.14 -2.09; Zn -0.16 -2.24 -0.22; O 0.94 -1.94 1.33; O -1.61 -1.42 -1.38; Ga 0.20 -0.67 2.51; O -1.65 -0.44 2.20; O 3.01 0.54 0.38; O 1.51 -2.39 -1.29; O -1.20 2.03 -2.33; In -1.70 1.64 2.44; O 1.24 3.27 -0.03", "formation_energy_eV": {"r²SCAN": 2.07, "HSE06": 2.27, "DD-PBE0": 3.12, "HISS": 3.34, "HSE06, relaxed": 2.3}}, {"site": "O 102 (Ga2Zn2)", "its_metals_in_the_perfect_film_(and_how_many_O_each_has)": "Ga at 1.90 Å (5 O), Zn at 1.98 Å (5 O), Zn at 2.07 Å (5 O), Ga at 2.18 Å (5 O)", "film's_change": {"furthest_move": "Zn by 1.00 Å", "move_over_0.5_Å": "1 Zn and 4 O", "bonds_broken": "1 In–O and 2 Zn–O", "bonds_made": "1 In–O, 1 Ga–O and 2 Zn–O"}, "atoms_within_3.5_Å_xyz": "Ga 1.43 1.45 0.21; O 0.50 1.12 1.73; O 1.12 1.00 -1.53; Zn -0.57 0.11 -2.12; Zn -0.15 -2.27 -0.26; O 0.93 -1.94 1.30; Ga 0.21 -0.66 2.48; O -1.60 -1.47 -1.42; O -1.62 -0.35 2.14; O 3.05 0.50 0.35; O 1.51 -2.42 -1.33; O -1.19 2.00 -2.34; In -1.63 1.72 2.44", "formation_energy_eV": {"r²SCAN": 2.09, "HSE06": 2.36, "DD-PBE0": 3.22, "HISS": 3.49, "HSE06, relaxed": 2.3}, "notes": ["Converging it again in HSE06 moved an atom by 0.6 Å, to the same structure as another site, so the two count once in relaxed HSE06."]}], "lowest_at_charge_0,_from_216_starts": [{"site": "O 105 (InZn3)", "trapped_electrons": {"of_the_highest_filled_level": "Zn with 3 O has 14% (and gains 0.42 e), Zn with 3 O has 12% (and gains 0.27 e), In with 4 O has 12% (and gains 0.49 e)", "closest_of_those_metals": "Zn–Zn at 2.56 Å, against 3.43 in the perfect film"}, "film's_change": {"furthest_move": "Zn by 1.29 Å", "move_over_0.5_Å": "1 Zn", "bonds_broken": "1 Ga–O and 1 Zn–O", "bonds_made": "1 Zn–O"}, "atoms_within_3.5_Å_xyz": "In -0.54 1.02 -1.25; Zn -0.68 0.86 1.34; Zn -1.28 -1.21 -0.04; O 1.08 1.78 1.68; O -1.41 -1.11 -2.02; Zn 2.21 1.60 0.13; O 2.75 -0.03 -0.72; O 0.91 -1.79 2.18; O 0.81 2.82 -0.70; O 0.86 1.01 -2.77; Ga 2.09 -0.31 -2.40; O -2.39 -1.23 1.75; O -0.81 -3.13 0.29; O -1.53 2.74 1.22; O -0.73 0.61 3.26", "formation_energy_eV": {"r²SCAN": 2.62, "HSE06": 2.42, "DD-PBE0": 2.46, "HISS": 2.73, "HSE06, relaxed": 2.39}}, {"site": "O 146 (In2Zn)", "trapped_electrons": {"of_the_highest_filled_level": "In with 4 O has 16% (and gains 0.73 e), Zn with 3 O has 11% (and gains 0.26 e), In with 5 O has 7% (and gains 0.26 e)", "closest_of_those_metals": "In–Zn at 2.66 Å, against 3.15 in the perfect film"}, "film's_change": {"furthest_move": "In by 0.33 Å"}, "atoms_within_3.5_Å_xyz": "In 1.53 -0.59 0.21; Zn -0.33 0.84 1.46; In -0.69 0.46 -1.72; O -2.48 0.44 -0.58; O -0.09 2.75 1.27; O 1.08 -2.80 -0.56; Zn -0.78 -2.90 -0.87; O -0.64 2.62 -1.61; O -1.30 -1.69 -2.36; O -1.75 0.35 2.64; O 1.02 0.58 -3.05; O 0.87 0.68 3.14; O 2.32 -1.76 1.75; O 3.11 0.96 1.15; O -2.28 -2.59 0.36; Ga -3.30 -1.09 -0.01; O 3.27 -0.76 -0.97", "formation_energy_eV": {"r²SCAN": 2.88, "HSE06": 2.72, "DD-PBE0": 2.78, "HISS": 3.14, "HSE06, relaxed": 2.71}}], "level_(+2/0)_from_the_conduction_edge_eV": {"r²SCAN": 0.29, "HSE06": 0.15, "DD-PBE0": -0.23, "HISS": -0.12, "HSE06, relaxed": 0.1}, "methods_agree_on_its_sign": false, "notes": ["In the search, the defect was undone at 48 minima of charge +2, and gains of up to 0.26 eV were added back at 51 of all 530.", "Of the minima that the fit picked, 1 was passed over for a likely gain of the film's, which wasn't added back."], "run_times": ["rough r²SCAN relaxations of a search, in our DFT code, 116 runs (167 atoms): 70 to 3,339 s each on 4 vCPUs (AMD EPYC, Intel Xeon).", "relaxations with a learned potential, and not DFT, 2 runs (167 atoms): 68 to 99 s each on one shared H100.", "anneals by molecular dynamics, and relaxations with a learned potential, and not DFT, 2 runs (167 atoms): 283 to 393 s each on one shared H100.", "r²SCAN single points at the search's sites, with the search for lower states, in our DFT code, 6 runs (167 atoms): 2,461 to 2,999 s each on 8 vCPUs (AMD EPYC).", "r²SCAN relaxation and single point, in our DFT code, 10 runs (167 to 168 atoms): 152 to 321 s each on 8 vCPUs (AMD EPYC, Intel Xeon).", "single points in HSE06, DD-PBE0, HISS, with the search for lower states, in our DFT code, 21 runs (167 atoms): 39 to 89 s each on one H100.", "HSE06 relaxation and single point, in our DFT code, 9 runs (167 atoms): 23 to 33 s each on one H100.", "single points in HSE06, DD-PBE0, HISS, with the search for lower states, in our DFT code (168 atoms): 37 s on one H200.", "HSE06 relaxation and single point, in our DFT code (168 atoms): 23 s on one H200.", "rough r²SCAN relaxations of a search, in our DFT code (168 atoms): 49 s on 8 vCPUs (AMD EPYC).", "single points in r²SCAN, HSE06, DD-PBE0, HISS, with the search for lower states, in our DFT code (168 atoms): 117 s on one H200.", "single points in HSE06, with the search for lower states, in our DFT code (168 atoms): 40 s on one H200.", "the whole cell's rough r²SCAN force constants, by finite differences, in our DFT code, 19 runs (167 atoms): 131 to 255 s each on one H100.", "r²SCAN saddle search and single point, in our DFT code, 12 runs (167 atoms): 169 to 430 s each on 8 vCPUs (AMD EPYC, Intel Xeon).", "HSE06 saddle search and single point, in our DFT code, 11 runs (167 atoms): 28 to 39 s each on one H100.", "the molecule O₂ in each method, in our DFT code (2 atoms): 256 s on 8 vCPUs (AMD EPYC)."]}